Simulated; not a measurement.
{"formula": "C14H16MnN2O6", "space_group": "P2_1/c", "property": "effective masses", "method": {"name": "r²SCAN+rVV10 without spin–orbit coupling or phonons, as the bare bands' conductivity masses, averaged over each edge's carriers at 300 K", "program": "The DFT code and BoltzTraP2 26.3.1"}, "notes": ["A carrier's mass is the harmonic mean over directions.", "The distance to the next band is the least at one k-point, among the states within 0.1 eV of the edge.", "A density-of-states mass is that of one band with both spins which would hold as many carriers.", "The moments are held in their order, which a real crystal may have lost at 300 K. Another order, even of nearly the same energy, can halve or double a heavy mass.", "Values are capped at 50 mₑ. A heavier mass is only rough, and the interpolation's noise can make it far too light.", "Coordinates of k are in the reciprocal axes of the conventional cell.", "The remaining notes are on the crystal's structure and ground state.", "Without a U, the gap in r²SCAN+rVV10 of a compound with moments on an open d shell can be several times too narrow.", "r²SCAN+rVV10 can choose the wrong magnetic order, or give one to a crystal that really has none."], "caution": "Some of these results are doubtful; see the notes after them.", "values": {"electron_mass_mₑ": 5.5, "electron_masses_by_direction_mₑ": {"at 3° from a": 2.3, "at 3° from the normal to the ab plane": 17, "along b": 18}, "electron_mass_within_layers_mₑ": 6.0, "electron_density_of_states_mass_mₑ": 3.7, "effective_density_of_conduction_states_at_300_K_per_cm3": 1.8e+20, "conduction_bottom_at": "zone-boundary point k = (0.5, 0, 0)", "distance_to_the_next_conduction_band_of_its_spin_eV": 0.0, "distance_to_the_conduction_bottom_of_the_other_spin_eV": 0.13, "hole_mass_mₑ": "over 50", "hole_masses_by_direction_mₑ": {"at 9° from the normal to the bc plane": 33, "along b": "over 50", "at 9° from c": "over 50"}, "hole_mass_within_layers_mₑ": 48, "hole_density_of_states_mass_mₑ": 11, "effective_density_of_valence_states_at_300_K_per_cm3": 9.2e+20, "valence_top_at": "Γ", "distance_to_the_next_valence_band_of_its_spin_eV": 0.0, "distance_to_the_valence_top_of_the_other_spin_eV": 2.21}, "structure": {"cell": {"a": 9.193, "b": 8.49, "c": 11.114, "beta": 124.5}, "sites": [["N", "4e", 0.2694, 0.0688, 0.0575], ["H", "4e", 0.0209, 0.1588, 0.2055], ["H", "4e", 0.0903, -0.0085, 0.2908], ["H", "4e", 0.1751, 0.0469, 0.6357], ["H", "4e", 0.1668, 0.1742, 0.8582], ["H", "4e", 0.2714, 0.7039, 0.3365], ["H", "4e", 0.3025, 0.0409, 0.563], ["H", "4e", 0.394, 0.5319, 0.7613], ["H", "4e", 0.4567, 0.2295, 0.4194], ["Mn", "2a", 0, 0, 0], ["C", "4e", 0.1428, 0.664, 0.0215], ["C", "4e", 0.2599, 0.5289, 0.1201], ["C", "4e", 0.287, 0.151, 0.964], ["C", "4e", 0.4, 0.666, 0.3657], ["C", "4e", 0.4161, 0.5791, 0.267], ["C", "4e", 0.4149, 0.0349, 0.1891], ["C", "4e", 0.4496, 0.2034, -0.0011], ["O", "4e", 0.0909, 0.0642, 0.2217], ["O", "4e", 0.093, 0.6622, 0.8897], ["O", "4e", 0.0995, 0.733, 0.5769]], "relaxed_in": "r²SCAN+rVV10", "starting_structure": "a measured one from the Crystallography Open Database"}, "ground_state": {"method": "r²SCAN+rVV10", "program": "dft", "energy_above_hull_meV_per_atom": 150, "magnetic_order": "ferromagnetic", "kind_of_order_is_decided_in_this_method": false}, "notes_on_the_results": {"notes": ["Holes, whose edge lies at Γ: 33.1 mₑ at 9° from the normal to the bc plane, 85 along b and 180 at 9° from c, with a harmonic mean of 63. Within the layers the mass runs from 33.4 mₑ at 3° from the normal to the bc plane to 85 along b, with a harmonic mean of 47.9, or 40.1 with the heavier counted as 50. Their density-of-states mass, that of one band with both spins which would hold as many carriers as all their valleys do, is 11.0 mₑ. At the edge's own wavevector, the next band of its spin lies 0.06 eV lower. Among the states within 0.1 eV of the edge, that vertical distance falls to zero. The other spin's edge lies about 2.21 eV lower.", "The gap of these bands, 1.69 eV, is well under HSE06's, 3.36, so their edges may be other states than the real ones, or have other shapes.", "The remaining notes are on the crystal's structure and ground state.", "The magnetic order is undecided, since the lowest states are too close to rank with confidence."], "on_the_method": {"known_error": "We have no test on magnets or on bands as narrow as its electrons' and holes', whose masses depend strongly on the functional, and whose real carriers often hop as small polarons."}}, "run_times": {"this_property": ["r²SCAN+rVV10 single point with band energies, 5 runs (78 atoms, 60 k-points, spin-polarised): from 54 s (bands at 28 k-points) to 3.5 min (bands at 320 k-points) on 16 vCPUs (AMD EPYC), summing to 11 min.", "BoltzTraP2, band interpolation and Boltzmann transport (78 atoms, 12 bands, 225 irreducible k-points): 5 s on 4 vCPUs (AMD EPYC).", "Together these used 2.8 vCPU-hours."]}}